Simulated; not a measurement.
{"material": "amorphous Hf₆₃Si₂₇Ta₁₀ oxide", "nominal_atomic_percent": {"Hf": 20.66, "O": 67.21, "Si": 8.85, "Ta": 3.28}, "how_its_cells_were_made": "The learned potential PET-MAD-S 1.6 cooled 6 melts of about 100 atoms (starting temperature 4200 to 4400 K) at 93 to 97 K/ps, with its pressure corrected to DFT's, to 45% of their starting temperature, and then to 300 K in a few ps. VASP, in r²SCAN+rVV10 without spin, then relaxed each glass's atoms and volume at 0 K. Springs kept the hot anions from pairing. So fast a quench leaves more disorder than a real glass has, and the composition may really crystallise or unmix.", "cell": "Number 2 of 6. One cell's values scatter about the glass's.", "atoms_in_the_cell": {"Hf": 21, "O": 65, "Si": 9, "Ta": 2}, "structure": {"method": "A learned potential's quench, last relaxed in r²SCAN+rVV10 by our DFT code.", "cubic_cell_side_angstrom": 10.936, "positions_angstrom": {"Hf": [[3.01, 2.64, 3.28], [3.94, 5.51, 1.3], [7.73, 6.08, 10.89], [0.43, 5.1, 0.59], [8.99, 7.49, 8.08], [1.94, 6.65, 9.13], [1.19, 8.56, 1.35], [0.47, 6.69, 6.29], [4.89, 4.71, 9.15], [5.69, 0.97, 4.64], [9.41, 9.67, 10.81], [9.48, 4.75, 5.06], [9.39, 6.97, 2.62], [2.39, 3.95, 6.23], [7.72, 1.47, 0.2], [6.26, 3.51, 2.1], [5.72, 3.79, 6.03], [6.98, 9.15, 2.47], [0.73, 1.05, 0.63], [8.83, 9.75, 5.21], [7.55, 10.56, 8.0]], "O": [[0.06, 7.35, 8.23], [0.4, 4.65, 5.9], [9.73, 2.43, 5.31], [3.74, 9.3, 3.78], [6.04, 1.87, 1.11], [5.81, 5.57, 5.23], [5.61, 6.61, 8.52], [7.23, 0.93, 9.33], [9.35, 5.58, 0.92], [9.14, 9.69, 8.77], [3.59, 3.34, 9.69], [6.21, 7.86, 3.85], [7.98, 8.77, 6.69], [6.66, 1.78, 6.29], [6.16, 2.86, 3.94], [2.55, 4.61, 4.14], [5.91, 5.02, 0.12], [0.43, 6.59, 2.08], [2.09, 5.84, 7.3], [8.01, 3.39, 10.29], [6.5, 3.89, 8.14], [10.65, 6.45, 4.29], [2.95, 7.05, 2.28], [8.01, 5.81, 3.78], [10.77, 0.01, 4.82], [8.45, 5.46, 8.91], [5.86, 9.55, 8.42], [8.65, 0.51, 6.48], [10.19, 4.22, 3.19], [1.02, 7.06, 10.8], [7.17, 10.64, 4.12], [10.66, 8.72, 5.75], [1.41, 2.26, 4.73], [0.9, 9.05, 3.32], [4.22, 3.6, 1.96], [4.25, 8.24, 6.19], [4.63, 10.75, 5.83], [1.87, 1.73, 2.07], [7.79, 10.29, 0.91], [8.35, 7.75, 10.0], [10.32, 1.6, 2.93], [10.74, 3.13, 0.88], [3.13, 8.25, 8.86], [8.79, 8.68, 3.57], [2.02, 7.19, 5.01], [7.52, 7.38, 1.52], [8.87, 2.8, 7.83], [2.13, 9.88, 5.69], [4.14, 0.82, 3.19], [3.56, 5.95, 10.27], [10.03, 8.45, 1.31], [1.82, 2.87, 7.71], [0.54, 10.0, 0.06], [2.64, 10.05, 1.48], [2.04, 4.75, 1.65], [9.68, 0.8, 0.19], [4.19, 4.43, 7.23], [8.26, 2.89, 1.91], [4.02, 2.76, 5.28], [1.47, 1.83, 10.02], [7.86, 3.79, 5.79], [9.33, 6.27, 6.48], [1.23, 4.56, 9.71], [5.27, 9.82, 1.8], [5.64, 5.58, 2.61]], "Si": [[8.36, 2.23, 6.36], [6.39, 6.28, 3.9], [8.03, 3.85, 8.76], [0.8, 9.56, 4.83], [2.04, 3.13, 9.28], [3.69, 9.53, 5.36], [9.83, 3.01, 2.21], [3.88, 10.25, 2.47], [10.9, 1.62, 4.48]], "Ta": [[4.76, 8.16, 7.99], [1.71, 6.18, 3.51]]}}, "density": {"method": "The volume that VASP's r²SCAN+rVV10 gave after the learned potential's quench.", "known_error": "It was 4% from the measured density (root mean square) in 45 oxide glasses and dense films.", "g_per_cm3": 6.86}, "thermal_conductivity": {"method": "Calculated by the harmonic theory of Allen and Feldman, in r²SCAN+rVV10 without spin, by our plane-wave PAW DFT code. That relaxed the cell's atoms again at its volume, to 0.003 eV/Å, and found its force constants by perturbation theory, at 500 eV and Γ. They were interpolated to 4×4×4 wavevectors, with the long-ranged forces of the Born charges. A mode's diffusivity sums its couplings to the others by the heat flux, and we gave that sum's delta function a Gaussian's standard deviation of 1.3 meV, which is four spacings of the lower half of the modes. The modes have Bose–Einstein statistics, and the structure is frozen at every temperature. Anharmonicity, the long free paths of sound waves, any electrons' heat and a film's interfaces are left out.", "known_error": "It usually reads low, and it failed its check on films. For about 55 bulk oxide glasses at room temperature, it gave a median 0.8 of the measured value, and 0.65 to 1.1 for eight in ten. About a quarter of those were measured as diffusivities, which we multiplied by our own heat capacities. For 19 oxide and nitride films the median was 0.8 too, but that range was 0.5 to 1.6, and it predicted the changes between one laboratory's films no better than assuming none. In–Zn and In–Ga–Zn oxides read 0.45 to 0.75, and no oxide of Hf or Zr could be checked. Other temperatures are nearly unchecked, and the cold values can be much lower still, as Si₃N₄'s was at 100 K.", "cautions": ["Some of these results are doubtful; see the notes after them."], "at_300_k_w_per_m_k": 0.656, "along_x_y_and_z_at_300_k_w_per_m_k": [0.663, 0.636, 0.668], "by_temperature_w_per_m_k": {"100 K": 0.329, "150 K": 0.448, "200 K": 0.538, "250 K": 0.606, "300 K": 0.656, "400 K": 0.723, "500 K": 0.762, "600 K": 0.787}, "notes_on_the_results": {"cautions": ["In this cell, some interpolated modes away from Γ are imaginary, and are left out."]}}, "dielectric_response": {"method": "Perturbation theory in r²SCAN+rVV10 by our DFT code, on a shifted 2×2×2 mesh, with the ions' part from the harmonic modes at Γ. One soft mode can dominate that part in a cell.", "known_error": "These weren't themselves checked against measurements. In 356 oxide cells both constants were a median 2% above those of a method in VASP, whose static constant erred by about 25% against measured oxides. That one was 1.6 to 1.8 times too high for five of nine films with much La or Zr, and only 0.4 to 0.6 of the four highest measured constants, those of Nb₂O₅, SrTa₂O₆, LaLuO₃ and a bismuth borate.", "electronic_dielectric_constant": 3.51, "static_dielectric_constant": 12.0, "mean_born_charges_e": {"Hf": 4.8, "O": -2.19, "Si": 3.58, "Ta": 4.71}}, "run_times": ["r²SCAN+rVV10 relaxation, perturbation theory with a field and Allen–Feldman sums in our DFT code (97 atoms): 810 s on 16 vCPUs (AMD EPYC)."]}